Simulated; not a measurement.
{"formula": "ZrSnSe4", "space_group": "P2/m", "property": "band gap", "method": {"name": "HSE06, without phonons or spin–orbit coupling, but for the values that name the coupling", "program": "dft", "known_error": "In our tests HSE06 closed several narrow gaps, of up to 0.3 eV, and an optical one of 0.75 eV. A zero can also be false where the real crystal has a lower symmetry."}, "notes": ["The calculation keeps the crystal's symmetry, so it could miss a gap that needs orbitals or charges to order, or atoms to pair."], "values": {"band_gap_eV": 0.0, "band_gap_with_spin_orbit_eV": 0.0}, "structure": {"cell": {"a": 6.172, "b": 3.798, "c": 6.692, "beta": 91.88}, "sites": [["Zr", "1a", 0, 0, 0], ["Sn", "1f", 0, 0.5, 0.5], ["Se", "2m", 0.2532, 0, 0.6712], ["Se", "2n", 0.2561, 0.5, 0.1664]], "relaxed_in": "r²SCAN+rVV10", "starting_structure": "a calculated one from the Alexandria database"}, "ground_state": {"method": "r²SCAN+rVV10", "program": "dft", "energy_above_hull_meV_per_atom": 62, "band_gap_eV": 0.0, "band_gap_with_spin_orbit_eV": 0.0, "magnetic_order": "none"}, "notes_on_the_results": {"notes": ["The bands touch, cross or nearly do, so any gap is under 0.05 eV.", "The band edges aren't followed once the gap has closed, so how far the bands overlap or have crossed is unknown.", "When HSE06 is made self-consistent with spin–orbit coupling, any gap is still under 0.05 eV."]}, "run_times": {"this_property": ["HSE06 single point with band energies (6 atoms, 96 k-points, bands at 3 k-points): 11 s on 16 vCPUs (AMD EPYC).", "HSE06+SOC single point with band energies (6 atoms, 96 k-points, bands at 1 k-point): 66 s on 16 vCPUs (AMD EPYC).", "Together these used 21 vCPU-minutes."]}}